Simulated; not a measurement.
{"formula": "Pa2NiBi4", "space_group": "P-4m2", "property": "plasma frequency and Fermi velocity", "method": {"name": "r²SCAN+rVV10", "program": "The DFT code and BoltzTraP2 26.3.1", "known_error": "In our tests on 28 metals, its plasma frequencies missed the measured ones by 13% in the median and were mostly too high, most of all in the magnets Fe and FeSn, at 1.7 and 2.6 times the measured."}, "notes": ["BoltzTraP2 interpolated the bands from 516 irreducible k-points. The sums over the Fermi surface are at 300 K, without spin–orbit coupling. The plasma frequency is Drude's, unscreened. All electrons are taken to have one mean free path λ, which isn't calculated. Correlations that make electrons heavier are left out.", "In reality an actinide's 5f bands are much changed by spin–orbit coupling and by correlation, which are left out, so these figures are only a rough guide wherever those bands reach the Fermi level.", "These are the figures of the magnetic order that is given, and can change much with that order.", "The remaining notes are on the crystal's structure and ground state.", "Few compounds of Pa have been made, so a missing competing phase is likelier than usual.", "A partly filled 5f shell has several states in r²SCAN, and a calculation can end in one that is up to 0.1 eV per atom above the lowest, with another gap and another ranking of the magnetic orders. In our tests, r²SCAN's volumes for metals with moments on uranium, plutonium or americium ran from 6% too small to 15% too large.", "The ground state's moments on protactinium are the spins alone, without the orbital moments that spin–orbit coupling brings. The real moments on protactinium, and their order, may be quite different, and in many such metals they vanish.", "DFT can miss strong correlation in the 5f bands of protactinium, so the real states at the Fermi level may be quite different.", "r²SCAN+rVV10 can give a metal moments that are too large, or that the real one lacks, and can choose the wrong order."], "caution": "The crystal's structure or ground state is in some doubt; see the notes after the results.", "values": {"plasma_frequency_eV": 2.5, "rms_fermi_velocity_1e5_m_per_s": 2.44, "resistivity_times_mean_free_path_1e-16_ohm_m2": 27.6, "lowest_plasma_frequency_eV": 0.91, "highest_plasma_frequency_eV": 2.99, "resistivity_times_mean_free_path_along_best_axis_1e-16_ohm_m2": 19.9, "resistivity_times_mean_free_path_along_worst_axis_1e-16_ohm_m2": 128}, "structure": {"cell": {"a": 4.504, "c": 9.082}, "sites": [["Pa", "2g", 0, 0.5, 0.2213], ["Ni", "1a", 0, 0, 0], ["Bi", "1c", 0.5, 0.5, 0.5], ["Bi", "1d", 0, 0, 0.5], ["Bi", "2g", 0, 0.5, 0.8502]], "relaxed_in": "r²SCAN+rVV10", "starting_structure": "a guess, made by putting other elements into another crystal's structure, and relaxing or resizing it with learned potentials"}, "ground_state": {"method": "r²SCAN+rVV10", "program": "dft", "energy_above_hull_meV_per_atom": 0, "magnetic_order": "antiferromagnetic"}, "notes_on_the_results": {"notes": ["The plasma frequency is 2.99 eV in the ab plane and 0.91 along c, with a root mean square of 2.50. On their own k-mesh, these sums have 1.06 states per eV and atom at the Fermi level.", "The resistivity times λ is 19.9 × 10⁻¹⁶ Ω m² in the ab plane and 128 along c, with a harmonic mean of 27.6.", "The remaining notes are on the crystal's structure and ground state.", "Spin–orbit coupling takes the ground state's density of states at the Fermi level from 0.95 to 1.35 per eV per atom. So large a change may come from a sharp peak, and is then unreliable.", "Spin–orbit coupling takes the ground state's largest spin moment from 0.82 to 0.39 μB."]}, "run_times": {"this_property": ["r²SCAN+rVV10 single point with band energies, 5 runs (7 atoms, 512 k-points, spin-polarised): from 29 s (bands at 516 k-points) to 1.8 min (bands at 320 k-points) on 16 vCPUs, summing to 5.2 min.", "BoltzTraP2, band interpolation and Boltzmann transport, 3 runs (7 atoms, 10 bands): from 5 s (82 irreducible k-points) to 6 s (516 irreducible k-points) on 4 vCPUs (Intel Xeon), summing to 16 s.", "Together these used 84 vCPU-minutes."]}}